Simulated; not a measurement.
{"formula": "Na4USe5", "space_group": "I4/m", "property": "relaxed structure and formation energy", "method": {"name": "r²SCAN+rVV10", "program": "dft", "known_error": "On compounds of Pa to Cm in our tests, with or without rVV10, it missed over 50 measured formation enthalpies by 0.07 to 0.08 eV per atom and 147 volumes by 2.2% on average. Its competing phases and elements may have used any of our builds. Put on one zero, their energies agreed within 0.13 meV per atom in nine of ten, but about one magnetic run in fifty ended in another state."}, "notes": ["A learned potential took the relaxation's first steps, and DFT finished it. No distortion of lower symmetry was looked for, except any that an order of spins or orbitals brings, so the crystal may be unstable against one.", "The values with spin–orbit coupling rest on a further run, with no atom moved. All the others leave it out. With Pa to Cm we haven't tested the coupling's effect on the formation energy against measurement, and it can differ much between functionals and between programs.", "The hull is built from a list of measured and predicted phases of these elements, in the same method. Most of those were relaxed by a learned potential and then loosely by DFT, which in a few left the potential's cell as it was.", "In our tests the cohesive energies of Th to Cm missed by up to 1 eV per atom.", "A label such as Se1 counts that element's sites, in the structure's order.", "The formation energy is relative to bcc Na, α-U and trigonal Se.", "Our list of phases has no other structure of this formula, so none was compared.", "Uranium has no stable isotope, so this crystal is radioactive.", "With spin–orbit coupling a gap in r²SCAN+rVV10 is usually too narrow, so it needn't be nearer the real one than the gap without."], "caution": "Some of these results are doubtful; see the notes after them.", "structure": {"cell": {"a": 9.263, "c": 5.737}, "sites": [["Na", "8h", 0.197, 0.4037, 0], ["U", "2a", 0, 0, 0], ["Se", "2b", 0, 0, 0.5], ["Se", "8h", 0.0877, 0.7276, 0]], "relaxed_in": "r²SCAN+rVV10", "before_relaxation": {"source": "a calculated one from the Open Quantum Materials Database", "space_group": "I4/m", "cell": {"a": 9.392, "c": 5.757}, "sites": [["Na", "8h", 0.1993, 0.399, 0], ["U", "2a", 0, 0, 0], ["Se", "2b", 0, 0, 0.5], ["Se", "8h", 0.0844, 0.7288, 0]]}}, "values": {"formation_energy_eV_per_atom": -1.286, "energy_above_hull_meV_per_atom": 52, "cohesive_energy_eV_per_atom": 3.69, "band_gap_eV": 0.74, "gap_is_direct": false, "least_direct_gap_eV": 0.76, "density_g_per_cm3": 4.89, "volume_Å3_per_atom": 24.61, "magnetic_order": "none", "formation_energy_with_spin_orbit_eV_per_atom": -1.304, "band_gap_with_spin_orbit_eV": 0.53, "least_direct_gap_with_spin_orbit_eV": 0.61, "dimensions_of_bonding": 3, "is_polar": false, "nearest_neighbours_Å": {"U–Se": 2.65, "Na–Se": 2.88}, "neighbours": {"Na": "6 Se at 2.88 to 3.17 Å [NaSe₆ octahedron, angles 79 to 96°]", "U": "6 Se (4 at 2.65 and 2 at 2.87 Å) [USe₆ octahedron]", "Se1": "2 U at 2.87 Å and 4 Na at 2.95 Å", "Se2": "1 U at 2.65 Å and 5 Na at 2.88 to 3.17 Å"}, "lowest_mixture_of_other_formulas": [{"formula": "Na3USe4", "space_group": "P2/c", "share_of_atoms": 0.8, "formation_energy_eV_per_atom": -1.425, "structure_is_from": "Alexandria"}, {"formula": "Na2Se2", "space_group": "P6_3/mmc", "share_of_atoms": 0.2, "formation_energy_eV_per_atom": -0.987, "structure_is_from": "the Materials Project"}], "energy_above_that_mixture_meV_per_atom": 52}, "notes_on_the_results": {"notes": ["Through its 6 Se, Na shares edges with 9 Na and 3 U, and corners with 5 Na (Na–Se–Na 168 to 180°) and 1 U. Through its 6 Se, U shares edges with 12 Na, and corners with 4 Na and 2 U (U–Se–U 180°).", "The relaxed crystal is itself among the listed phases, one from OQMD.", "No moments survive from a start with parallel spins.", "The band gap is indirect, from a point near k = (0.05, 0.72, 0) to the zone-boundary point k = (0.5, 0, 0.5). The least direct gap lies at a point near k = (0.05, 0.72, 0). Here k is in the reciprocal axes of the conventional cell.", "Spin–orbit coupling changes the gap by at most a third, and on average narrows the direct gaps by under a third of the least one, so the bands are taken not to be inverted by it.", "At its size, the gap in r²SCAN+rVV10 is typically 20 to 40% too narrow, by our tests, and can be under half the real one."]}, "run_times": {"relaxation_and_ground_state": ["The learned potential PET-OMat, first guess at the structure, which DFT may not use (10 atoms): 12 s on 4 vCPUs (AMD EPYC).", "r²SCAN+rVV10 single point, 4 runs (10 atoms): from 7 s (160 k-points) to 17 s (192 k-points) on 4 vCPUs (AMD EPYC), summing to 43 s.", "r²SCAN+rVV10 relaxation (10 atoms, 81 k-points, 6 steps): 63 s on 16 vCPUs (AMD EPYC).", "r²SCAN+rVV10 single point with band energies, 2 runs (10 atoms, 96 k-points): 8 s (bands at 43 k-points) and 9 s (bands at 93 k-points) on 16 vCPUs (AMD EPYC).", "r²SCAN+rVV10 single point with band energies (10 atoms, 96 k-points, bands at 26 k-points): 15 s on 4 vCPUs (AMD EPYC).", "r²SCAN+rVV10+SOC single point with band energies, 2 runs (10 atoms, 45 k-points): 7 s (bands at 10 k-points) and 14 s (with a search for the band edges over many further k-points) on 16 vCPUs (AMD EPYC).", "Together these used 32 vCPU-minutes."]}}